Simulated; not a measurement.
{"formula": "Ba3P14", "space_group": "P2_1/c", "property": "phonon spectrum", "method": {"name": "harmonic phonons by finite displacements in r²SCAN", "program": "The DFT code for the forces and phonopy 4.13 for the interpolation, with our own scripts for the force constants and sums", "known_error": "In our tests of r²SCAN on insulators without moments, the highest optical frequency at Γ, without any longitudinal shift, was typically 1.3% from the measured one (91 crystals) and the entropy at 298 K 1.2% (62), with nine in ten within about 6 and 4%, but one soft polar mode was 30% too low."}, "notes": ["The force constants are from frozen waves at 8 distinct wavevectors, on a superlattice that is at least 13 Å across.", "The LO–TO splitting is from Born charges and ε∞ found by perturbation theory with r²SCAN.", "The sums over the modes are given whether or not the crystal survives to each temperature, and leave out anharmonicity and thermal expansion.", "An instability between the calculated wavevectors could be missed, as could a weak one to a uniform strain.", "The Debye temperature is that of a Debye spectrum with the same mean frequency, and can lie far from the usual one, which rests on the sound waves.", "The dispersion's lines are in the reciprocal axes of the conventional cell, and run from Γ up to the wave that doubles the primitive cell. A point with * is interpolated, which is least sure for the lowest branches, and can make a real mode imaginary. At ζ = 0 the longitudinal modes have their shift for that direction. Only the lowest and the highest modes are listed, and … stands for the rest.", "Wavevectors q are in the reciprocal axes of the conventional cell.", "The remaining notes are on the crystal's structure and ground state.", "The gap in r²SCAN is typically 20 to 30% too narrow, by our tests."], "values": {"has_imaginary_modes": false, "highest_frequency_cm-1": 466, "optical_frequencies_at_gamma_cm-1": [40, 41, 42, 48, 49, 50, 56, 57, 57, 60, 60, 63, 64, 66, 70, 72, 72, 77, 78, 79, 80, 84, 85, 86, 88, 92, 93, 93, 95, 96, 99, 108, 113, 114, 114, 132, 135, 136, 136, 226, 226, 227, 227, 235, 237, 239, 239, 247, 247, 250, 251, 282, 282, 283, 284, 290, 290, 291, 292, 304, 304, 306, 306, 318, 318, 319, 320, 330, 330, 332, 332, 387, 387, 387, 388, 410, 410, 411, 411, 416, 417, 420, 420, 432, 432, 432, 433, 446, 446, 448, 449, 458, 460, 460, 461, 462, 464, 464, 466], "frequencies_at_zone_boundary_cm-1": {"q = (0, 1/2, 0)": [25, 25, 30, 30, 38, 38, 46, 46, 52, 52, 57, 57, 58, 58, 64, 64, 69, 69, 75, 75, 80, 80, 82, 82, 84, 84, 86, 86, 93, 93, 94, 94, 96, 96, 108, 108, 126, 126, 133, 133, 136, 136, 226, 226, 227, 227, 236, 236, 239, 239, 248, 248, 251, 251, 282, 282, 284, 284, 290, 290, 291, 291, 304, 304, 306, 306, 318, 318, 320, 320, 330, 330, 332, 332, 387, 387, 388, 388, 410, 410, 411, 411, 417, 417, 420, 420, 432, 432, 433, 433, 447, 447, 449, 449, 459, 459, 461, 461, 463, 463, 465, 465], "q = (0, 0, 1/2)": [28, 28, 32, 32, 39, 39, 45, 45, 51, 51, 56, 56, 60, 60, 62, 62, 69, 69, 72, 72, 75, 75, 78, 78, 82, 82, 85, 85, 94, 94, 102, 102, 108, 108, 111, 111, 113, 113, 133, 133, 136, 136, 226, 226, 227, 227, 238, 238, 240, 240, 248, 248, 251, 251, 282, 282, 284, 284, 290, 290, 292, 292, 305, 305, 306, 306, 318, 318, 319, 319, 330, 330, 331, 331, 387, 387, 388, 388, 410, 410, 411, 411, 418, 418, 419, 419, 432, 432, 432, 432, 447, 447, 448, 448, 460, 460, 460, 460, 464, 464, 464, 464], "q = (0, 1/2, 1/2)": [31, 31, 35, 35, 40, 40, 45, 45, 47, 47, 53, 53, 60, 60, 65, 65, 68, 68, 73, 73, 77, 77, 79, 79, 83, 83, 84, 84, 89, 89, 103, 103, 103, 103, 113, 113, 115, 115, 133, 133, 136, 136, 226, 226, 227, 227, 238, 238, 239, 239, 248, 248, 251, 251, 282, 282, 283, 283, 290, 290, 292, 292, 305, 305, 306, 306, 319, 319, 319, 319, 330, 330, 331, 331, 387, 387, 388, 388, 410, 410, 411, 411, 418, 418, 419, 419, 432, 432, 432, 432, 447, 447, 448, 448, 460, 460, 460, 460, 464, 464, 464, 464], "q = (1/2, 0, 0)": [36, 36, 38, 40, 41, 44, 48, 48, 52, 54, 54, 56, 62, 63, 64, 65, 65, 69, 72, 74, 75, 76, 78, 79, 80, 91, 92, 92, 94, 98, 98, 99, 100, 103, 104, 107, 110, 112, 130, 133, 134, 135, 225, 226, 226, 227, 237, 237, 239, 239, 249, 249, 250, 251, 280, 280, 281, 284, 285, 287, 287, 290, 304, 304, 304, 306, 320, 321, 321, 321, 330, 332, 332, 333, 386, 386, 386, 388, 410, 411, 411, 412, 417, 418, 420, 420, 432, 432, 432, 433, 448, 449, 450, 452, 460, 460, 461, 462, 462, 463, 464, 464], "q = (1/2, 1/2, 0)": [36, 36, 40, 40, 46, 46, 49, 49, 54, 54, 55, 55, 58, 58, 63, 63, 66, 66, 73, 73, 76, 76, 77, 77, 90, 90, 91, 91, 96, 96, 97, 97, 101, 101, 106, 106, 110, 110, 132, 132, 135, 135, 225, 225, 226, 226, 238, 238, 238, 238, 249, 249, 250, 250, 280, 280, 282, 282, 285, 285, 289, 289, 304, 304, 305, 305, 320, 320, 321, 321, 331, 331, 332, 332, 386, 386, 387, 387, 410, 410, 412, 412, 417, 417, 420, 420, 432, 432, 432, 432, 449, 449, 451, 451, 460, 460, 461, 461, 462, 462, 464, 464], "q = (1/2, 0, 1/2)": [38, 38, 42, 42, 46, 46, 50, 50, 55, 55, 60, 60, 61, 61, 66, 66, 69, 69, 69, 69, 77, 77, 79, 79, 81, 81, 89, 89, 93, 93, 95, 95, 101, 101, 106, 106, 114, 114, 133, 133, 135, 135, 225, 225, 226, 226, 236, 236, 240, 240, 248, 248, 251, 251, 280, 280, 282, 282, 286, 286, 288, 288, 304, 304, 306, 306, 320, 320, 322, 322, 330, 330, 332, 332, 386, 386, 388, 388, 411, 411, 412, 412, 418, 418, 418, 418, 432, 432, 432, 432, 449, 449, 451, 451, 461, 461, 461, 461, 463, 463, 463, 463], "q = (1/2, 1/2, 1/2)": [38, 38, 45, 45, 46, 46, 53, 53, 54, 54, 57, 57, 59, 59, 67, 67, 67, 67, 70, 70, 72, 72, 78, 78, 89, 89, 90, 90, 93, 93, 97, 97, 98, 98, 107, 107, 110, 110, 134, 134, 134, 134, 225, 225, 226, 226, 237, 237, 239, 239, 248, 248, 251, 251, 281, 281, 282, 282, 286, 286, 288, 288, 304, 304, 306, 306, 321, 321, 321, 321, 330, 330, 332, 332, 386, 386, 387, 387, 411, 411, 412, 412, 418, 418, 419, 419, 432, 432, 432, 432, 449, 449, 450, 450, 460, 460, 461, 461, 463, 463, 463, 463]}, "dispersion_cm-1": {"(ζ, 0, 0)": {"ζ = 0": [0, 0, 0, 41, 42, 42, 48, 49, 50, 57, 57, 57, 60, 61, 64, 65, 66, 70, "…", 461, 462, 464, 465, 466], "ζ = 1/4*": [25, 30, 37, 41, 43, 44, 48, 50, 51, 54, 57, 58, 58, 63, 63, "…", 461, 463, 463, 464, 464], "ζ = 1/2": [36, 36, 38, 40, 41, 44, 48, 48, 52, 54, 54, 56, 62, 63, 64, "…", 462, 462, 463, 464, 464]}, "(0, ζ, 0)": {"ζ = 0": [0, 0, 0, 40, 42, 42, 48, 49, 50, 55, 57, 57, 60, 61, 63, 64, 66, "…", 461, 463, 464, 464, 466], "ζ = 1/4*": [13, 16, 22, 34, 40, 42, 47, 48, 51, 55, 56, 56, 60, 61, 62, 65, "…", 461, 463, 464, 465, 465], "ζ = 1/2": [25, 25, 30, 30, 38, 38, 46, 46, 52, 52, 57, 57, 58, 58, 64, 64, 69, 69, 75, 75, 80, 80, 82, 82, 84, 84, 86, 86, 93, 93, "…", 449, 449, 459, 459, 461, 461, 463, 463, 465, 465]}, "(0, 0, ζ)": {"ζ = 0": [0, 0, 0, 41, 42, 44, 48, 49, 50, 57, 57, 57, 60, 61, 64, 65, 66, "…", 461, 462, 464, 464, 466], "ζ = 1/4*": [15, 17, 25, 37, 39, 41, 47, 48, 50, 51, 57, 57, 60, 62, 66, "…", 461, 463, 464, 464, 465], "ζ = 1/2": [28, 28, 32, 32, 39, 39, 45, 45, 51, 51, 56, 56, 60, 60, 62, 62, 69, 69, 72, 72, 75, 75, 78, 78, 82, 82, 85, 85, 94, 94, "…", 448, 448, 460, 460, 460, 460, 464, 464, 464, 464]}}, "density_of_states": {"bin_width_cm-1": 25, "percent_of_modes": [1, 7, 13, 12, 5, 4, 0, 0, 0, 9, 2, 8, 8, 4, 0, 4, 8, 7, 9]}, "mean_frequency_cm-1": 239, "mean_frequency_by_element_cm-1": {"Ba": 71, "P": 275}, "debye_temperature_of_the_mean_frequency_K": 458, "widest_gap_cm-1": 88, "branch_groups": [{"branches": 42, "range_cm-1": [0, 137], "kinetic_energy_percent": {"P": 58, "Ba": 42}}, {"branches": 4, "range_cm-1": [225, 227], "kinetic_energy_percent": {"P": 99}}, {"branches": 8, "range_cm-1": [235, 252], "kinetic_energy_percent": {"P": 98}}, {"branches": 8, "range_cm-1": [280, 292], "kinetic_energy_percent": {"P": 100}}, {"branches": 4, "range_cm-1": [303, 306], "kinetic_energy_percent": {"P": 100}}, {"branches": 4, "range_cm-1": [318, 322], "kinetic_energy_percent": {"P": 100}}, {"branches": 4, "range_cm-1": [330, 333], "kinetic_energy_percent": {"P": 100}}, {"branches": 4, "range_cm-1": [386, 388], "kinetic_energy_percent": {"P": 100}}, {"branches": 8, "range_cm-1": [410, 421], "kinetic_energy_percent": {"P": 100}}, {"branches": 4, "range_cm-1": [431, 433], "kinetic_energy_percent": {"P": 100}}, {"branches": 4, "range_cm-1": [446, 452], "kinetic_energy_percent": {"P": 100}}, {"branches": 8, "range_cm-1": [458, 466], "kinetic_energy_percent": {"P": 100}}], "zero_point_energy_meV_per_atom": 44.4, "vibrational_free_energy_meV_per_atom": {"50 K": 43, "100 K": 39, "200 K": 22, "298 K": -5, "600 K": -127, "1000 K": -347}, "vibrational_entropy_J_per_K_mol_atoms": {"50 K": 4.8, "100 K": 11.3, "200 K": 22.1, "298 K": 30.2, "600 K": 46.3, "1000 K": 58.8}, "isochoric_heat_capacity_J_per_K_mol_atoms": {"50 K": 7.0, "100 K": 12.1, "200 K": 18.9, "298 K": 21.7, "600 K": 24.0, "1000 K": 24.6}, "isochoric_specific_heat_at_298_K_J_per_g_K": 0.436, "mean_on_site_force_constant_N_per_m": {"Ba": 50, "P": 173}, "rms_displacement_along_one_axis_at_298_K_Å": {"Ba": 0.135, "P": 0.135}, "rms_displacement_along_one_axis_at_0_K_Å": {"Ba": 0.046, "P": 0.058}, "rms_displacement_by_axis_at_298_K_Å": {"Ba": {"a": 0.137, "b": 0.13, "c": 0.128}, "P": {"a": 0.131, "b": 0.132, "c": 0.14}}}, "structure": {"cell": {"a": 6.563, "b": 13.136, "c": 12.097, "beta": 122.28}, "sites": [["Ba", "2a", 0, 0, 0], ["Ba", "4e", 0.1783, 0.1518, 0.3841], ["P", "4e", 0.0534, 0.1512, 0.6494], ["P", "4e", 0.263, 0.2247, 0.1431], ["P", "4e", 0.2807, 0.011, 0.686], ["P", "4e", 0.296, 0.0864, 0.8557], ["P", "4e", 0.3732, 0.7141, 0.7258], ["P", "4e", 0.3884, 0.6815, 0.5525], ["P", "4e", 0.4083, 0.5632, 0.8142]], "relaxed_in": "r²SCAN", "starting_structure": "a measured one from the Crystallography Open Database"}, "ground_state": {"method": "r²SCAN", "program": "dft", "energy_above_hull_meV_per_atom": 0, "magnetic_order": "none"}, "notes_on_the_results": {"notes": ["The optical frequencies at Γ are without the shift of the longitudinal modes, which takes none above the highest.", "The zone's boundary is listed only where a wave doubles the cell. The softest mode there has 53% of its kinetic energy on Ba and 47% on P, and moves the atoms mostly along c. Ba moves furthest."]}, "run_times": {"this_property": ["r²SCAN single point, 240 runs: from 13 s (34 atoms, 32 k-points) to 1.7 min (68 atoms, 16 k-points) on 16 vCPUs, summing to 2.6 h.", "r²SCAN DFPT permittivity and Born charges with their ground state (34 atoms, 16 k-points, further k-points of its own for the field's response): 2.3 min on 16 vCPUs (AMD EPYC).", "phonopy, phonon spectrum and thermal properties from given force constants (34 atoms): 8 s on 4 vCPUs (AMD EPYC).", "phonopy, phonon density of states from given force constants (34 atoms): 3 s on 4 vCPUs (AMD EPYC).", "phonopy, phonon dispersion from given force constants (34 atoms): 2 s on 4 vCPUs (AMD EPYC).", "Together these used 42 vCPU-hours."]}}